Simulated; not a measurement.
{"film": "amorphous In–Ga oxide (In:Ga = 1:5)", "defect": "an oxygen vacancy", "method": "Plane-wave PAW DFT in VASP 6.6.1, with the potentials In_d, Ga_d_GW, Zn, O and H, at 450 eV, in a periodic amorphous cell of about 72 metal atoms, made self-consistent at the one k-point (¼, ¼, ¼). Each run begins with a rough one in PBEsol, which in a charged cell gives a BRMIX warning, as it starts from neutral atoms. Every run is a single point at a structure that r²SCAN relaxed in our DFT code, in a cell that a learned potential had quenched. A defect's structure is a minimum from a search about one site. It needn't be the lowest there, nor its charge the stable one. The cell has one defect for about 100 O, and a uniform background cancels any charge. Its O are matched to the perfect film's by the least movement, which also names any vacant site, and a distance from the defect is from the nearest of that site and its H. The O K edge is the absorption of X-rays by one O's 1s electron, in the dipole approximation, as the mean of three polarisations. The cell is made self-consistent, without spin, with a whole 1s electron or half of one taken from that O and from the cell, in the meta-GGA r²SCAN or LAK. With that density held, the empty levels are found at four special k-points. A line's energy is its level, plus the cost in total energy of the whole hole in the same functional, plus one constant for each method, which puts crystalline ZnO's highest peak at 537.6 eV, the median of seven published spectra, which span 1.1 eV. Lines are Gaussians, 1 eV wide at half height, and there are no vibrations or excitations of a second electron. Everything is for 528 to 548 eV. The edge is where the cross-section first reaches 0.25 Mb, the mean energy is weighted by it, and a peak is a maximum that stands out by 3% of the highest. An initial-state shift is the depth of r²SCAN's 1s level with no hole, less the mean in the perfect cell. For that, the levels of the half of the atoms that lie furthest from the defect are aligned with the perfect cell's. The O is the hydroxyl's, or at a vacancy the one within 4 Å whose level the vacancy changes most, up or down. It's compared with the O at the same site of the perfect film. A film's spectrum would be the mean over all its O. The initial-state shifts aren't corrected for the charged defect's periodic images or background. In, Ga and Zn count as bonded to O within 2.65, 2.35 and 2.5 Å, and to H within 2.45, 2.2 and 2.25, and H to O within 1.3.", "film's_making": "The film is modelled by 8 cubic, periodic and stoichiometric cells of 180 atoms, with no surface and no hydrogen of their own. A learned potential cooled each from a melt, at 10 K/ps from 1,900 to 700 K, at no pressure. r²SCAN relaxed the cells to zero pressure, though a cube keeps a shear stress of about 1 GPa, and aged them: it put a vacancy (neutral, and +2) or a proton at each O, or a hydride beside each metal atom, relaxed, undid that and relaxed again, and kept any form that was over 0.04 eV lower with no O–O or metal–metal bond. A wider search can still find lower ones. A sputtered or ALD film isn't made so, and its structure may differ.", "known_errors": "At three sites in r²SCAN with a whole hole, a 3×3×3 mesh in place of the four k-points changed the cross-section by 1% on average, and moved the edge and peaks by at most 0.1 eV, though a faint peak can come or go. No larger cell was tried, and no second code has repeated a spectrum.", "lab_check": "Six measured peaks of crystalline β-Ga₂O₃, In₂O₃ and Mg(OH)₂ were compared with our nearest ones. On the scale that we had fixed beforehand, from the highest peaks of ZnO and MgO, r²SCAN's with a whole hole were 1.0 eV off on average, or 30% of the peaks' spacing, which misses our bar of 15%. That matched different peaks of MgO, so after seeing the spectra we set the scale here on ZnO alone. On it the miss is 0.5 eV (15%) with a whole hole in either functional, which is no fresh test. Half a hole does as well on the oxides, but gives no separate first peak in the hydroxide. The heights weren't checked, and we found no measured spectrum of a film like these or of a defect.", "series": "O K edges: oxygen vacancies in amorphous In–Ga oxide (In:Ga = 1:5)", "cell": {"name": "cell 3, site 95", "atoms_with_no_defect": "In12 Ga60 O108", "side_Å": 13.06, "film's_density_g/cm³": 5.5}, "charge": "+2", "metals_about_the_vacant_site_in_the_perfect_film": "Ga3", "atoms_within_4_Å_of_the_defect_or_described_below,_by_their_numbers_in_this_cell,_xyz_in_Å": "the vacant site: 0.00 0.00 0.00; O 128: -1.94 -0.04 -0.63; Ga 22: -1.12 -1.67 -0.43; Ga 39: -1.38 1.71 -0.90; O 172: 0.32 -1.74 -1.68; O 173: 2.67 -0.57 -0.16; O 79: -1.21 2.43 0.82; O 99: -0.72 -2.70 0.98; Ga 30: 2.47 -0.28 1.67; Ga 41: 2.13 -1.52 -1.63; O 104: 1.22 -0.95 2.72; O 139: 1.35 1.31 -2.56; Ga 68: -0.02 -2.38 2.64; O 147: -0.58 2.85 -2.05; O 114: 3.04 1.43 1.37; O 124: -2.06 -2.56 -1.77; O 120: 1.36 3.54 0.04; Ga 54: 1.35 3.20 -1.82; O 80: -3.19 2.10 -1.05; Ga 71: -0.69 -2.42 -3.08", "about_this_form": ["A wider search in r²SCAN has since found a lower form at this site and charge.", "The film doesn't go back once this defect is undone, so its changes include a lasting rearrangement."], "O": "atom 172", "is": "the most changed O within 4 Å", "neighbours_(and_how_many_O_each_metal_has)": "Ga at 1.82 Å (4 O), Ga at 1.85 Å (4 O), Ga at 1.91 Å (4 O)", "from_the_defect_Å": 2.44, "in_the_perfect_film": "Ga at 1.83 Å (5 O), Ga at 1.83 Å (5 O), Ga at 2.04 Å (5 O)", "moved_from_there_Å": 0.36, "initial-state_shift_in_r²SCAN_eV": 0.65, "of_which_the_change_from_the_perfect_film_eV": 0.76, "absorption_in_the_perfect_film": {"cross-section_in_Mb_at_every_0.5_eV_from_528_eV": {"r²SCAN, whole hole": "0.00 0.00 0.00 0.00 0.00 0.00 0.00 0.02 0.08 0.22 0.43 0.64 0.88 1.14 1.33 1.16 0.78 0.63 0.61 0.57 0.57 0.59 0.64 0.69 0.74 0.76 0.70 0.59 0.49 0.42 0.36 0.37 0.46 0.53 0.48 0.40 0.35 0.34 0.33 0.34 0.34", "r²SCAN, half a hole": "0.00 0.00 0.00 0.00 0.00 0.00 0.02 0.05 0.10 0.19 0.30 0.48 0.68 0.92 1.20 1.29 1.08 0.87 0.75 0.69 0.66 0.68 0.74 0.83 0.89 0.92 0.91 0.81 0.68 0.52 0.42 0.46 0.56 0.60 0.56 0.50 0.45 0.41 0.39 0.39 0.40", "LAK, whole hole": "0.00 0.00 0.00 0.00 0.00 0.00 0.01 0.03 0.10 0.25 0.43 0.63 0.87 1.14 1.32 1.12 0.75 0.61 0.59 0.55 0.55 0.58 0.62 0.66 0.71 0.71 0.65 0.56 0.48 0.42 0.37 0.38 0.47 0.51 0.45 0.37 0.32 0.32 0.32 0.33 0.33"}, "peaks_in_eV_(and_Mb)": {"r²SCAN, whole hole": "535.0 (1.34), 540.4 (0.76), 544.5 (0.53)", "r²SCAN, half a hole": "535.4 (1.30), 540.6 (0.93), 544.4 (0.60)", "LAK, whole hole": "535.0 (1.32), 540.2 (0.72), 544.4 (0.51)"}, "edge_eV": {"r²SCAN, whole hole": 532.58, "r²SCAN, half a hole": 532.8, "LAK, whole hole": 532.51}, "mean_energy_eV": {"r²SCAN, whole hole": 539.0, "r²SCAN, half a hole": 539.41, "LAK, whole hole": 538.94}}, "absorption_with_the_defect": {"cross-section_in_Mb_at_every_0.5_eV_from_528_eV": {"r²SCAN, whole hole": "0.00 0.00 0.00 0.00 0.00 0.00 0.00 0.00 0.01 0.06 0.23 0.54 0.76 0.88 1.04 1.10 0.95 0.84 0.92 1.03 1.09 1.02 0.85 0.72 0.61 0.53 0.54 0.50 0.45 0.44 0.39 0.34 0.32 0.33 0.32 0.30 0.28 0.27 0.27 0.29 0.33", "r²SCAN, half a hole": "0.00 0.00 0.00 0.00 0.00 0.00 0.00 0.01 0.03 0.09 0.20 0.35 0.51 0.68 0.89 1.01 0.93 0.90 0.99 1.08 1.19 1.24 1.16 1.03 0.86 0.81 0.78 0.69 0.64 0.58 0.49 0.42 0.42 0.44 0.41 0.37 0.33 0.31 0.32 0.35 0.37", "LAK, whole hole": "0.00 0.00 0.00 0.00 0.00 0.00 0.00 0.00 0.02 0.09 0.32 0.63 0.74 0.84 1.01 1.05 0.91 0.87 1.00 1.04 1.03 0.92 0.76 0.65 0.55 0.50 0.51 0.48 0.44 0.43 0.38 0.33 0.32 0.33 0.32 0.29 0.27 0.25 0.26 0.29 0.32"}, "peaks_in_eV_(and_Mb)": {"r²SCAN, whole hole": "535.4 (1.10), 538.0 (1.09)", "r²SCAN, half a hole": "535.5 (1.01), 538.4 (1.24)", "LAK, whole hole": "535.3 (1.06), 537.4 (1.04)"}, "edge_eV": {"r²SCAN, whole hole": 533.04, "r²SCAN, half a hole": 533.16, "LAK, whole hole": 532.89}, "mean_energy_eV": {"r²SCAN, whole hole": 538.84, "r²SCAN, half a hole": 539.38, "LAK, whole hole": 538.75}}, "change_from_the_perfect_film_eV": {"edge": {"r²SCAN, whole hole": 0.46, "r²SCAN, half a hole": 0.37, "LAK, whole hole": 0.38}, "mean energy": {"r²SCAN, whole hole": -0.17, "r²SCAN, half a hole": -0.03, "LAK, whole hole": -0.19}}, "run_times": ["r²SCAN ground state, with core levels and field gradients, in VASP, 2 runs (179 to 180 atoms): 642 to 1,043 s each on 16 vCPUs (AMD EPYC, Intel Xeon).", "r²SCAN single point with a core hole, and its absorption at that density, in VASP, 2 runs (179 to 180 atoms): 2,399 to 3,750 s each on 16 vCPUs (AMD EPYC).", "r²SCAN single point with half a core hole, and its absorption at that density, in VASP, 2 runs (179 to 180 atoms): 2,615 to 3,235 s each on 16 vCPUs (AMD EPYC, Intel Xeon).", "LAK single point with a core hole, and its absorption at that density, in VASP, 2 runs (179 to 180 atoms): 2,659 to 3,143 s each on 16 vCPUs (AMD EPYC, Intel Xeon).", "LAK ground state, with core levels and field gradients, in VASP, 2 runs (179 to 180 atoms): 882 to 1,088 s each on 16 vCPUs (AMD EPYC)."]}